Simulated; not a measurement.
{"formula": "Mo3Al2C", "space_group": "P4_132", "property": "orbital make-up of the electronic states", "method": {"name": "r²SCAN, with Löwdin's projections of the states", "program": "our DFT code", "known_error": "In our tests on 61 crystals, our DFT code and VASP agreed within 0.05 eV on a centre and 1 point on a share nine times in ten, but another choice of orbitals often changes a share by 10 to 60% of itself, and typically moves a centre by 0.1 eV, or by 0.3 for an early metal's d and 0.7 for a metal's p."}, "notes": ["Our DFT code projects the states on free atoms' orbitals, made orthogonal by Löwdin's method, and our own script averages over energy, so counts and shares are approximate.", "A shell's centre is the mean energy of the middle 80% of its filled states, over all its element's atoms, and its marks are the means around their 10% and 90% points. Its count includes its share of the bonds, so a formally empty shell has one too.", "Energies are from the Fermi level, and states are counted down to −17 eV. A shell may have gaps between its marks, so its centre is a mean and needn't be a level. Weight in a distant band can pull a mark far out, and the centre too.", "Densities of states are of both spins, and are converged to about 5%, except beside narrow peaks and in dips. Those at the Fermi level are averaged over about 0.1 eV, so beside a steep edge they take in its tail.", "The rest of the states lies in shells that aren't named, such as most elements' outer s, or in no orbital, as between the atoms. Most metals' empty p shells aren't projected on, so their neighbours' counts and shares take in part of that weight."], "structure": {"cell": {"a": 6.853}, "sites": [["Mo", "12d", 0.125, 0.2015, 0.4515], ["Al", "8c", 0.0668, 0.0668, 0.0668], ["C", "4a", 0.375, 0.375, 0.375]], "relaxed_in": "r²SCAN", "starting_structure": "a calculated one from the Materials Project"}, "values": {"filled_shells": {"Mo 4d": {"electrons_per_atom": 5.2, "centre_eV": -3.14, "lower_mark_eV": -6.7, "upper_mark_eV": -0.6}, "Al 3p": {"electrons_per_atom": 2.2, "centre_eV": -4.03, "lower_mark_eV": -7.6, "upper_mark_eV": -1.7}, "C 2p": {"electrons_per_atom": 3.2, "centre_eV": -4.95, "lower_mark_eV": -6.8, "upper_mark_eV": -2.4}}, "states_at_the_fermi_level_per_eV_per_atom": 0.61, "mean_states_per_eV_per_atom_in_ranges_from_the_fermi_level": {"−1.5 to 0 eV": 0.43, "−0.3 to 0 eV": 0.66, "0 to 0.3 eV": 0.59, "0 to 1.5 eV": 0.73}, "shares_at_the_fermi_level_percent": {"Mo 4d": 86, "Al 3p": 6, "C 2p": 2, "the rest": 6}, "states_at_the_fermi_level_per_eV_per_atom_of_its_element": {"Mo 4d": 1.06, "Al 3p": 0.11, "C 2p": 0.073}}, "ground_state": {"method": "r²SCAN", "program": "our DFT code", "energy_above_hull_meV_per_atom": 61, "magnetic_order": "none"}, "notes_on_the_results": {"notes": ["Within 1.5 eV of the Fermi level the density of states, per eV and atom and averaged over about 0.1 eV, is highest (1.02) at +0.90 eV. It stays above half of that from −0.38 to +1.28 eV. Within 1.5 eV of the Fermi level it is lowest (0.22) at −0.60 eV."]}, "run_times": {"this_property": ["Our DFT code, r²SCAN single point with density of states (24 atoms, 5×5×5 k-mesh, 10×10×10 k-mesh for the density of states): 36 s on 16 vCPUs (AMD EPYC)."]}}